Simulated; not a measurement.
{"series": "Loss of py from MCl3(py) as a neutral molecule, in the gas", "what_changes": "the central atom, M", "about": "These values are gathered from the members' own records, and the series may have further members that aren't given here. A pair of members is compared in the methods that have both. The methods disagree on it if two put it in opposite orders, each by more than any stated margin, and it's otherwise too close to tell if one is within that margin. Signs are counted likewise. A percentage is null where the mean size is within the margin. Agreement between methods doesn't show that they're right.", "quantities": [{"quantity": "the reaction's enthalpy at 298 K, in kJ/mol", "methods_and_checks": ["Single points, in Gaussian bases, on PBE0-D3(BJ) structures, with shared vibrational and spin–orbit terms. CCSD(T) is in a triple-zeta basis, with MP2's correction to quadruple zeta. A member may never have been made. The check that follows covers only the members that are marked as within it. On 25 measured binding enthalpies of neutral ligands (mostly CO on transition metals, and amines and ethers on group 13), ωB97M-V is off by a mean of 13 kJ/mol (12%), and misses the marks that were set beforehand."], "members": [{"member": "ScCl3(py)", "ωB97M-V": 165.9, "PBE0-D3(BJ)": 165.3, "r²SCAN-D4": 164.3, "ωB97M(2)": 172.8, "CCSD(T)": 178.7}, {"member": "YCl3(py)", "ωB97M-V": 157.1, "PBE0-D3(BJ)": 156.1, "r²SCAN-D4": 155.0, "ωB97M(2)": 161.1, "CCSD(T)": 162.4}, {"member": "LaCl3(py)", "ωB97M-V": 130.2, "PBE0-D3(BJ)": 128.6, "r²SCAN-D4": 124.3, "ωB97M(2)": 135.4, "CCSD(T)": 136.2}, {"member": "BCl3(py)", "note": "It's within the check.", "ωB97M-V": 111.8, "PBE0-D3(BJ)": 115.4, "r²SCAN-D4": 108.7, "ωB97M(2)": 114.4, "CCSD(T)": 113.3}, {"member": "AlCl3(py)", "note": "It's within the check.", "ωB97M-V": 170.2, "PBE0-D3(BJ)": 172.4, "r²SCAN-D4": 171.5, "ωB97M(2)": 171.9, "CCSD(T)": 170.1}, {"member": "GaCl3(py)", "note": "It's within the check.", "ωB97M-V": 143.2, "PBE0-D3(BJ)": 143.2, "r²SCAN-D4": 144.9, "ωB97M(2)": 147.5, "CCSD(T)": 147.1}, {"member": "InCl3(py)", "note": "It's within the check.", "ωB97M-V": 135.9, "PBE0-D3(BJ)": 133.3, "r²SCAN-D4": 135.6, "ωB97M(2)": 140.0, "CCSD(T)": 138.4}, {"member": "SbCl3(py)", "ωB97M-V": 47.8, "PBE0-D3(BJ)": 50.1, "r²SCAN-D4": 48.8, "ωB97M(2)": 49.2, "CCSD(T)": 48.2}], "agreement": {"margin": 4.0, "all methods": {"on_each_member's_sign": {"agree": 8, "disagree": 0}, "on_each_pair's_order": {"agree": 26, "disagree": 1, "too_close_to_tell": 1}}, "PBE0-D3(BJ) against ωB97M-V": {"on_each_member's_sign": {"agree": 8, "disagree": 0}, "on_each_pair's_order": {"agree": 28, "disagree": 0}, "mean_difference": 0.288, "mean_absolute_difference_as_percent_of_the_mean_size": 1.3, "mean_absolute_difference_in_changes_between_members_as_percent_of_their_mean_size": 6.0}, "r²SCAN-D4 against ωB97M-V": {"on_each_member's_sign": {"agree": 8, "disagree": 0}, "on_each_pair's_order": {"agree": 28, "disagree": 0}, "mean_difference": -1.12, "mean_absolute_difference_as_percent_of_the_mean_size": 1.6, "mean_absolute_difference_in_changes_between_members_as_percent_of_their_mean_size": 7.1}, "ωB97M(2) against ωB97M-V": {"on_each_member's_sign": {"agree": 8, "disagree": 0}, "on_each_pair's_order": {"agree": 27, "disagree": 0, "too_close_to_tell": 1}, "mean_difference": 3.78, "mean_absolute_difference_as_percent_of_the_mean_size": 2.8, "mean_absolute_difference_in_changes_between_members_as_percent_of_their_mean_size": 5.0}, "CCSD(T) against ωB97M-V": {"on_each_member's_sign": {"agree": 8, "disagree": 0}, "on_each_pair's_order": {"agree": 26, "disagree": 1, "too_close_to_tell": 1}, "mean_difference": 4.04, "mean_absolute_difference_as_percent_of_the_mean_size": 3.1, "mean_absolute_difference_in_changes_between_members_as_percent_of_their_mean_size": 10.8}}}, {"quantity": "the length of the bond that breaks, in Å", "methods_and_checks": ["Relaxed in PBE0-D3(BJ), in the DFT code. On 33 measured gas-phase bond lengths, PBE0-D3(BJ) is off by a mean of 0.009 Å (0.5%), and passes the marks that were set beforehand."], "members": [{"member": "ScCl3(py)", "PBE0-D3(BJ)": 2.229}, {"member": "YCl3(py)", "PBE0-D3(BJ)": 2.395}, {"member": "LaCl3(py)", "PBE0-D3(BJ)": 2.583}, {"member": "BCl3(py)", "PBE0-D3(BJ)": 1.615}, {"member": "AlCl3(py)", "PBE0-D3(BJ)": 1.979}, {"member": "GaCl3(py)", "PBE0-D3(BJ)": 2.035}, {"member": "InCl3(py)", "PBE0-D3(BJ)": 2.254}, {"member": "SbCl3(py)", "PBE0-D3(BJ)": 2.638}]}]}